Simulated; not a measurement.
{"formula": "AgInSiS4", "space_group": "I-4", "property": "refractive index and optical absorption", "method": {"name": "r²SCAN by independent particles, moved to HSE06's gap, without excitons, local fields, phonons or spin–orbit coupling", "program": "dft", "known_error": "In our tests on 54 crystals with direct gaps over 1.2 eV, it missed the refractive index measured below the gap by 3% on average, while Abbe numbers were about a quarter too high, and absorption near the edge was often only half the measured."}, "notes": ["The onsets share the error of HSE06's gap. In our tests on 80 compounds of Cu or Ag, HSE06 missed the measured gap by 0.35 eV on average, and was usually too narrow.", "The remaining notes are on the crystal's structure and ground state.", "r²SCAN puts Cu's and Ag's filled d levels too high, so such a compound's gap is typically 0.6 to 1.1 eV too narrow, and can close."], "structure": {"cell": {"a": 5.912, "c": 9.697}, "sites": [["Ag", "2a", 0, 0, 0], ["In", "2b", 0, 0, 0.5], ["Si", "2c", 0, 0.5, 0.25], ["S", "8g", 0.2177, 0.2729, 0.3575]], "relaxed_in": "r²SCAN", "starting_structure": "a calculated one, made by putting other elements into a structure from the Materials Project or the Crystallography Open Database and relaxing it with the learned potential PET-OMat"}, "values": {"refractive_index_at_long_wavelengths": 2.31, "electronic_permittivity": 5.33, "refractive_index_at_589_nm": 2.44, "refractive_index_at_589_nm_by_polarisation": {"across c": 2.45, "along c": 2.4}, "birefringence_at_long_wavelengths": 0.05, "birefringence_at_589_nm": 0.05, "abbe_number": 13, "onset_of_direct_absorption_at_1_per_μm_eV": 3.28, "onset_above_band_gap_eV": 0.37, "onset_of_direct_absorption_at_10_per_μm_eV": 3.69, "direct_absorption_at_589_nm_per_μm": 0, "efficiency_of_an_ideal_solar_cell_0.5_μm_thick_by_direct_absorption_percent": 2.1}, "ground_state": {"method": "r²SCAN", "program": "dft", "energy_above_hull_meV_per_atom": 2, "magnetic_order": "none"}, "notes_on_the_results": {"notes": ["Every transition is moved up by 0.67 eV, which makes the least direct gap 3.25 eV, as in HSE06. The band gap in HSE06 is 2.91 eV, and without phonons nothing is absorbed between the two.", "The transition across r²SCAN's least direct gap, at Γ, is allowed: its Kane energy 2|p|²/m is 5.05 eV, as a mean over polarisations (7.6 across c and 0.00 along c). That is summed over the 2 transitions within about 0.03 eV of the lowest. Another strong transition lies only 0.10 eV higher, and isn't counted.", "Some polarisation reaches 1 per μm at 3.26 eV, and at 3.36 eV all of them do, a spread of 0.10 eV. By axis, it is first reached at 3.26 eV across c and 3.36 eV along c.", "Up to 10 eV, the mean ε₂, smoothed, has peaks of 6.1 at 4.0 eV and 8.0 at 6.1 eV.", "Sunlight (AM1.5G) offers 2.4 mA/cm² above the band gap of 2.91 eV, of which a film 500 nm thick on a mirror, with no reflection at its front, absorbs 0.9 by direct transitions. With only the radiative loss of a perfect absorber with that gap, a film's efficiency would be 2.1%. With so indirect a gap a real film also absorbs with a phonon's help, as silicon does, and could be far more efficient."]}, "run_times": {"this_property": ["HSE06 single point with band energies (7 atoms, 4×4×4 k-mesh, bands at 1 k-point): 20 s on 16 vCPUs (AMD EPYC).", "r²SCAN single point with independent-particle optics, 2 runs (7 atoms, 5×5×5 k-mesh): 15 s (1 k-point for the optics, 15 empty bands) and 63 s (32 empty bands) on 4 vCPUs (AMD EPYC).", "Together these used 11 vCPU-minutes."]}}